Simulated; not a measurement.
{"formula": "NaBrO4·H2O", "space_group": "C2/c", "property": "Bader charges", "method": {"name": "r²SCAN, with Bader's analysis of the density", "program": "our DFT code", "known_error": "In our tests on over 100 crystals, our DFT code's and VASP's mean charges of an element differed by 0.01 e in the median, and by about 0.3 e at most, in perchlorates, where our DFT code's match a calculation with all the electrons."}, "notes": ["Sites are numbered by element in the order of the structure's list, and are given only where an element's atoms differ by 0.05 e or more.", "A Bader charge is not an oxidation state: in a salt it's usually smaller, and in an alloy it also counts how the atoms share the space.", "Our own script averages the atoms' charges, and gives any maximum of the density on a bond between two like atoms of a non-metal or metalloid to those atoms.", "The remaining notes are on the crystal's structure and ground state.", "The gap in r²SCAN is typically 20 to 30% too narrow, by our tests."], "values": {"mean_charges_e": {"Na": 0.9, "H": 0.62, "Br": 2.84, "O": -1.0}, "charges_of_unlike_sites_e": {"O1": -0.93, "O2": -0.94, "O3": -1.24, "O4": -0.95, "O5": -0.92}, "mean_basin_volumes_Å3": {"Na": 8.4, "H": 2.3, "Br": 9.5, "O": 18.8}}, "structure": {"cell": {"a": 15.772, "b": 5.717, "c": 11.109, "beta": 111.29}, "sites": [["Na", "4c", 0.25, 0.25, 0], ["Na", "4e", 0, 0.573, 0.25], ["H", "8f", 0.1033, 0.5069, 0.5227], ["H", "8f", 0.1379, 0.339, 0.4414], ["Br", "8f", 0.1299, 0.0597, 0.2063], ["O", "8f", 0.0646, 0.1613, 0.6438], ["O", "8f", 0.0742, 0.3015, 0.1564], ["O", "8f", 0.1226, 0.5012, 0.4493], ["O", "8f", 0.1613, 0.0491, 0.363], ["O", "8f", 0.2182, 0.0514, 0.1651]], "relaxed_in": "r²SCAN", "starting_structure": "a measured one from the Crystallography Open Database"}, "ground_state": {"method": "r²SCAN", "program": "our DFT code", "energy_above_hull_meV_per_atom": 186, "magnetic_order": "none"}, "run_times": {"this_property": ["Our DFT code, r²SCAN single point with Bader charges (36 atoms, 100 k-points): 23 s on 16 vCPUs (AMD EPYC)."]}}